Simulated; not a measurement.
{"formula": "HfTa2Ga", "space_group": "Cmcm", "property": "relaxed structure and formation energy", "method": {"name": "r²SCAN", "program": "dft", "known_error": "On alloys and other crystals with few anions or none in our tests, it missed measured formation enthalpies by 0.05 eV per atom and volumes by 1.5% on average. Its competing phases and elements may have used any of our builds. Put on one zero, their energies agreed within 0.13 meV per atom in nine of ten, but about one magnetic run in fifty ended in another state."}, "notes": ["A learned potential took the relaxation's first steps, and DFT finished it. No distortion of lower symmetry was looked for, except any that an order of spins or orbitals brings, so the crystal may be unstable against one.", "The values with spin–orbit coupling rest on a further run, with no atom moved. All the others leave it out.", "The hull is built from a list of measured and predicted phases of these elements, in the same method. Most of those were relaxed by a learned potential and then loosely by DFT, which in a few left the potential's cell as it was.", "In our tests the cohesive energies of 22 transition metals missed by 0.4 eV per atom on average, and a compound carries its elements' errors in proportion.", "The states at the Fermi level are averaged over about 0.1 eV.", "A label such as Ta1 counts that element's sites, in the structure's order.", "The formation energy is relative to hcp Hf, bcc Ta and α-Ga.", "Our list of phases has no other structure of this formula, so none was compared."], "values": {"formation_energy_eV_per_atom": -0.266, "energy_above_hull_meV_per_atom": 75, "cohesive_energy_eV_per_atom": 6.54, "band_gap_eV": 0.0, "states_at_fermi_level_per_eV_per_atom": 0.83, "unenhanced_sommerfeld_coefficient_mJ_per_K2_per_mol_of_atoms": 1.96, "density_g_per_cm3": 13.67, "volume_Å3_per_atom": 18.52, "magnetic_order": "none", "formation_energy_with_spin_orbit_eV_per_atom": -0.266, "band_gap_with_spin_orbit_eV": 0.0, "states_at_fermi_level_with_spin_orbit_per_eV_per_atom": 0.86, "dimensions_of_bonding": 3, "is_polar": false, "nearest_neighbours_Å": {"Ta–Ga": 2.75, "Ta–Ta": 2.76, "Hf–Ga": 2.79}, "neighbours": {"Hf": "5 Ga (1 at 2.79 and 4 at 2.83 Å), 4 Ta (2 at 3.18 and 2 at 3.42 Å) and 6 Hf (4 at 3.51 and 2 at 3.59 Å)", "Ta1": "2 Ga at 2.75 Å, 8 Ta (4 at 2.76, 2 at 2.89 and 2 at 3.14 Å) and 2 Hf at 3.42 Å", "Ta2": "10 Ta (8 at 2.76 to 3.14 and 2 at 3.59 Å), 2 Ga at 2.90 Å and 2 Hf at 3.18 Å", "Ga": "4 Ta (2 at 2.75 and 2 at 2.90 Å) and 5 Hf (1 at 2.79 and 4 at 2.83 Å)"}, "shortest_distances_of_other_pairs_Å": {"Ga–Ga": 3.59}, "lowest_mixture_of_other_formulas": [{"formula": "Hf3Ta2Ga3", "space_group": "P6_3/mcm", "share_of_atoms": 0.667, "formation_energy_eV_per_atom": -0.506, "structure_is_by_analogy": true}, {"formula": "Ta", "space_group": "P-42_1m", "share_of_atoms": 0.333, "formation_energy_eV_per_atom": -0.01, "lies_below_the_elements_reference": true, "structure_is_from": "the Materials Project"}], "energy_above_that_mixture_meV_per_atom": 75}, "structure": {"cell": {"a": 4.192, "b": 19.672, "c": 3.594}, "sites": [["Hf", "4c", 0, 0.195, 0.25], ["Ta", "4c", 0, 0.5575, 0.25], ["Ta", "4c", 0, 0.9386, 0.25], ["Ga", "4c", 0, 0.3368, 0.25]], "relaxed_in": "r²SCAN", "before_relaxation": {"source": "a calculated one from the Alexandria database", "space_group": "Cmcm", "cell": {"a": 4.232, "b": 19.756, "c": 3.599}, "sites": [["Hf", "4c", 0, 0.1946, 0.25], ["Ta", "4c", 0, 0.5573, 0.25], ["Ta", "4c", 0, 0.9382, 0.25], ["Ga", "4c", 0, 0.3362, 0.25]]}}, "notes_on_the_results": {"notes": ["No lower state came from starting with parallel or opposed spins."]}, "run_times": {"relaxation_and_ground_state": ["The learned potential PET-MAD, first guess at the structure, which DFT may not use (8 atoms): 14 s on 4 vCPUs (AMD EPYC).", "r²SCAN single point, 14 runs (8 atoms): from 11 s (240 k-points, light settings) to 32 s (224 k-points, spin-polarised, light settings) on 4 vCPUs (AMD EPYC), summing to 4.9 min.", "r²SCAN single point, 4 runs (16 atoms, spin-polarised, light settings): from 9 s (112 k-points) to 24 s (120 k-points) on 16 vCPUs (AMD EPYC), summing to 68 s.", "r²SCAN relaxation (8 atoms, 288 k-points, 6 steps): 15 s on 16 vCPUs (AMD EPYC).", "r²SCAN single point with band energies (8 atoms, 280 k-points, bands at 274 k-points): 11 s on 16 vCPUs (AMD EPYC).", "r²SCAN single point with density of states (8 atoms, 140 k-points, 1,120-point k-mesh for the density of states): 24 s on 4 vCPUs (AMD EPYC).", "r²SCAN+SOC single point with density of states (8 atoms, 140 k-points, 1,120-point k-mesh for the density of states): 38 s on 16 vCPUs (AMD EPYC).", "Together these used 57 vCPU-minutes."]}}